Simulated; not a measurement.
{"formula": "Zr3Ir2Zn", "space_group": "P4/mmm", "property": "optical response and colour of a metal", "method": {"name": "r²SCAN", "program": "dft", "known_error": "In our tests on 21 metals, its reflectance near 633 nm missed the measured one by 4 percentage points in the median, but by 19 to 28 in copper, TiN and AuAl₂, and in an earlier test by 38 in VN."}, "notes": ["The spectrum is that of independent particles, without local fields or spin–orbit coupling. The free electrons' damping isn't calculated, but taken as 0.1 eV. The transitions between bands are smeared by 0.1 eV, and their lifetimes, which would smooth peaks and dips, are left out.", "A reflectance is a flat surface's at normal incidence, and the colour is that of its mirror reflection in daylight. They and ε are means over polarisations. The film is free-standing and has that mean ε, and the sunlight is AM1.5G. The sphere is far smaller than the wavelength, and a value for a range is a mean over photon energy. The dip is the lowest clear local minimum from 390 to 750 nm, and its place is only rough.", "The lowest plasmon is taken as the first energy at which ε₁ rises through zero with an ε₂ under 2, or under 5 if that zero is sharp. The strongest peak of energy loss can lie far higher. Over 8 eV ε₁ often grazes zero, so the plasmon can be many eV wide, and another zero could have counted. Its energy hasn't been tested against measurement."], "values": {"unscreened_plasma_energy_of_free_electrons_eV": 4.9, "least_unscreened_plasma_energy_over_polarisations_eV": 3.39, "polarisation_of_plasmon_and_onset": "across c", "lowest_plasmon_eV": 15.3, "interband_onset_eV": null, "reflectance_percent": {"450 nm": 44, "550 nm": 56, "633 nm": 60, "650 nm": 60}, "permittivity_at_633_nm": {"ε1": -5.2, "ε2": 21}, "dip_in_reflectance": {"wavelength_nm": 410, "reflectance_percent": 40}, "interband_ε2": {"0.5 eV": 42, "0.75 eV": 39, "1 eV": 42, "1.25 eV": 33, "1.5 eV": 31, "2 eV": 21, "3 eV": 11, "5 eV": 12}, "plasmonic_quality_−ε1/ε2_at_633_nm": 0.24, "colour_CIELAB": {"L*": 79, "a*": 1, "b*": 12, "C*": 12}, "sunlight_absorbed_by_an_opaque_piece_percent": 39, "daylight_through_a_10_nm_film_percent": 26, "width_of_hyperbolic_range_eV": 0.0, "absorption_of_a_small_sphere_in_water_um2_per_um3": {"400 to 700 nm": 17, "700 to 1350 nm": 4.4}, "mean_interband_ε2_from_800_to_2500_nm": 37}, "structure": {"cell": {"a": 3.38, "c": 9.446}, "sites": [["Zr", "1a", 0, 0, 0], ["Zr", "2g", 0, 0, 0.3278], ["Ir", "2h", 0.5, 0.5, 0.166], ["Zn", "1d", 0.5, 0.5, 0.5]], "relaxed_in": "r²SCAN", "starting_structure": "a calculated one from the Alexandria database"}, "ground_state": {"method": "r²SCAN", "program": "dft", "energy_above_hull_meV_per_atom": 92, "magnetic_order": "none"}, "notes_on_the_results": {"notes": ["The free electrons' plasma energy is 4.90 eV (5.5 across c and 3.4 along c). The plasmon is given for light polarised across c, where the crystal conducts best. That polarisation's ε₁ first rises through zero at 2.66 eV, but with an ε₂ of 11 that is too damped to count as a plasmon. The lowest zero that is sharp, or has little loss, is the plasmon at 15.30 eV.", "Up to 8 eV, the mean ε₂ of the transitions between bands has a local peak of 17 at 4.0 eV. For light polarised across c, the ε₂ of the transitions between bands is already over 1 at 0.3 eV, the lowest energy that is looked at, so no onset is given. A clear window, in which it stays under 1 just above the plasmon, is looked for only where the plasmon lies under 5 eV.", "At 633 nm, depending on the polarisation, it reflects 58% across c and 62% along c, a contrast of 4 points.", "Between 0.5 and 5 eV, a small sphere of it in water absorbs with its most prominent peak at 2.88 eV, where its cross-section for each volume is 23 μm² per μm³ and ε is 1.7 + 11i for the polarisation that absorbs most. By 5 eV that cross-section has risen further, to 46. The sphere's plasmon needs ε₁ near −3.5 and a small ε₂.", "From 0.57 eV to 1.43 eV, ε₁ is negative for one polarisation and positive for another, and that is the widest of several such stretches. But to count as hyperbolic it has to be larger in size than ε₂ in both, and no such range is 0.05 eV wide. Within that stretch it comes nearest at 0.92 eV, where ε is −18 + 44i across c and 18 + 46i along c."]}, "run_times": {"this_property": ["r²SCAN single point with independent-particle optics (6 atoms, 588 k-points, 147-point k-mesh for the optics, 102 bands, k·p interpolation between the k-points): 68 s on 4 vCPUs (Intel Xeon)."]}}